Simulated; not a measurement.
{"formula": "CaGaSbO5", "space_group": "C2/c", "property": "refractive index and optical absorption", "method": {"name": "r²SCAN by independent particles, moved to HSE06's gap, without excitons, local fields, phonons or spin–orbit coupling", "program": "dft", "known_error": "In our tests on 54 crystals with direct gaps over 1.2 eV, it missed the refractive index measured below the gap by 3% on average, while Abbe numbers were about a quarter too high, and absorption near the edge was often only half the measured."}, "notes": ["If p, d or f levels of Sb form a band edge, spin–orbit coupling mixes them, which can brighten a weak or forbidden transition, though not one that parity forbids, and can shrink the spread between polarisations.", "The remaining notes are on the crystal's structure and ground state.", "The gap in r²SCAN is typically 20 to 30% too narrow, by our tests."], "structure": {"cell": {"a": 6.73, "b": 9.093, "c": 7.323, "beta": 114.33}, "sites": [["Ca", "4e", 0, 0.333, 0.25], ["Ga", "4e", 0, 0.6858, 0.25], ["Sb", "4a", 0, 0, 0], ["O", "4e", 0, 0.0781, 0.25], ["O", "8f", 0.1069, 0.2011, 0.6037], ["O", "8f", 0.1917, 0.4472, 0.9219]], "relaxed_in": "r²SCAN", "starting_structure": "a calculated one from the Alexandria database"}, "values": {"refractive_index_at_long_wavelengths": 1.81, "electronic_permittivity": 3.29, "refractive_index_at_589_nm": 1.84, "refractive_index_at_589_nm_by_polarisation": {"at 11° from c": 1.83, "at 35° from a": 1.84, "along b": 1.86}, "birefringence_at_long_wavelengths": 0.031, "birefringence_at_589_nm": 0.031, "abbe_number": 43, "onset_of_direct_absorption_at_1_per_μm_eV": 4.82, "onset_above_band_gap_eV": 0.47, "onset_of_direct_absorption_at_10_per_μm_eV": 5.46, "direct_absorption_at_589_nm_per_μm": 0, "efficiency_of_an_ideal_solar_cell_0.5_μm_thick_by_direct_absorption_percent": 0.0}, "ground_state": {"method": "r²SCAN", "program": "dft", "energy_above_hull_meV_per_atom": 0, "magnetic_order": "none"}, "notes_on_the_results": {"notes": ["Every transition is moved up by 1.10 eV, which makes the least direct gap 4.35 eV, as in HSE06. That is also its band gap.", "The transition across r²SCAN's least direct gap, at Γ, is forbidden or nearly so: its Kane energy 2|p|²/m is under 0.01 eV. The first transition at that point whose mean Kane energy is 1 eV or more lies 0.43 eV higher.", "Direct absorption that is under 1 per μm, but can still matter in a thick piece, begins at the least direct gap of 4.35 eV.", "Some polarisation reaches 1 per μm at 4.77 eV, and at 5.09 eV all of them do, a spread of 0.32 eV. The first polarisation lies perpendicular to the ab plane and the last along b, 90° apart.", "Up to 11 eV, the mean ε₂, smoothed, has peaks of 1.6 at 7.0 eV and 4.1 at 10.3 eV.", "The onsets share the error of HSE06's gap. In our tests on crystals other than halides to which it gave 4 to 6 eV, HSE06 missed 14 measured band gaps by 0.4 eV on average, nearly always too narrow, and 28 edges of absorption by as much, either way."]}, "run_times": {"this_property": ["HSE06 single point with band energies (16 atoms, 30 k-points, bands at 4 k-points): 20 s on 16 vCPUs (AMD EPYC).", "r²SCAN single point with independent-particle optics, 2 runs (16 atoms, 84 k-points): 19 s (1 k-point for the optics, 35 empty bands) and 4.5 min (56 empty bands) on 4 vCPUs (AMD EPYC).", "Together these used 25 vCPU-minutes."]}}